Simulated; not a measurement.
{"material": "Ti₂Cu₃ on AlSb(001)", "family": "metallic compounds on III–V and II–VI semiconductors", "design": {"semiconductor": "AlSb", "face": "(001)", "contact": "Ti2Cu3"}, "name": "Ti₂Cu₃ on AlSb(001)", "semiconductor": "AlSb", "semiconductor_face": "(001)", "contact": "Ti2Cu3", "contact_structure": "relaxed from COD 1525232", "contact_space_group": "P4/nmm", "spin": "none, so any magnetic order is left out", "terminating_element": null, "segregated_element": null, "method": "Periodic cells of alternating semiconductor and contact, each with two interfaces and its own orientation of the contact, which takes the strain. The learned potential PET-MAD chose each cell's endings and arrangement. Our DFT code then relaxed all but the semiconductor's middle in r²SCAN (PAW, 480 eV). A barrier joins r²SCAN's Fermi level to the bulk's HSE06 band edges through the electrostatic potential in that middle, with spin–orbit coupling in the valence edge. It and the interface energy are means of the cell's two interfaces. The interface energy is against the bulk semiconductor and the strained contact, whose strain energy is the learned potential's, at the chemical potentials given, and against the pure element for any added atoms. A relaxation has settled once its forces are under 0.12 eV/Å and the next step promises under 0.03 eV, or once they are under 0.35 eV/Å and two steps have gained under 0.03 eV.", "check_against_measurements": {"summary": "This method failed its comparison with measurements on such contacts. Against 47 published barriers of cleanly laid contacts on III–V crystals, nearly all pure metals and two on an antimony-covered face, it was 0.30 eV off (root mean square), and 0.19 eV too low on average. The difference between two contacts on one crystal was 0.22 eV off, which is worse than the 0.17 eV of predicting none, though the difference between two semiconductors under one metal did beat that. These compounds, the ordered alloys and interface energies are unchecked. So these values are this method's, and aren't known to be a real contact's.", "properties": {}}, "notes": ["with one cell, the barrier is that of the arrangement found, and another search could give a different one", "every interface is clean and at 0 K; the search lets the outer 3 to 4 Å of each crystal mix, which for a reactive metal can take up most or all of the contact, as that may be only 11 Å thick", "the search is short and can miss the lowest arrangement, and the barriers have no image lowering or band bending", "the k-mesh is shifted to leave out the zone's centre, so states at a band's very edge aren't sampled; a negative barrier means that the Fermi level lies in the band, and its size is rough", "VASP supplied the band edges' small steps from the k-mesh to the true extrema, and the spin–orbit shift"], "caution": "Some of these results are doubtful; see the notes after them.", "electron_barrier_eV": 0.92, "hole_barrier_eV": 0.65, "hse06_band_gap_eV": 1.57, "interface_energy_J_per_m2": 0.43, "values_are": "means over the cells", "cells_without_a_result": 0, "barrier_standard_error_eV": 0.14, "barrier_standard_error_is": "from the 0.14 eV by which such a contact's cells usually scatter", "chemical_potentials_against_the_elements_eV": {"Al": -0.27, "Sb": -0.27, "Ti": -0.16, "Cu": -0.11}, "cells": [{"contact_face": "(001)", "contact_strains_percent": [-1.1, -1.1], "area_angstrom2": 38.2, "formula": "Al16Cu24Sb18Ti25", "electron_barrier_eV": 0.92, "hole_barrier_eV": 0.65, "interface_energy_J_per_m2": 0.43, "rough_electron_barriers_at_the_semiconductors_upper_and_lower_faces_from_the_field_in_its_middle_eV": [0.86, 0.98], "k_mesh": [4, 4, 1], "largest_force_eV_per_angstrom": 0.05, "relaxation_settled": true, "thickest_mixed_layer_angstrom": 0.1, "contact_atoms": 49, "contact_atoms_over_3.6_angstrom_from_the_semiconductors": 39, "structure_from_the_learned_potential": {"lattice_angstrom": [[4.37, 4.37, 0.0], [-4.37, 4.37, 0.0], [0.022, 2.068, 44.054]], "species": ["Cu", "Cu", "Cu", "Cu", "Ti", "Ti", "Ti", "Ti", "Ti", "Ti", "Ti", "Ti", "Sb", "Al", "Ti", "Sb", "Al", "Sb", "Sb", "Al", "Al", "Sb", "Sb", "Al", "Al", "Sb", "Sb", "Al", "Al", "Sb", "Sb", "Al", "Al", "Sb", "Sb", "Al", "Al", "Sb", "Sb", "Al", "Al", "Sb", "Sb", "Al", "Al", "Sb", "Sb", "Ti", "Ti", "Ti", "Ti", "Ti", "Ti", "Ti", "Ti", "Cu", "Cu", "Cu", "Cu", "Cu", "Cu", "Cu", "Cu", "Ti", "Ti", "Ti", "Ti", "Cu", "Cu", "Cu", "Cu", "Cu", "Cu", "Cu", "Cu", "Ti", "Ti", "Ti", "Ti", "Cu", "Cu", "Cu", "Cu"], "cartesian_positions_angstrom": [[2.211, 2.286, -17.969], [0.011, 0.083, -17.968], [-0.039, 4.521, -17.967], [-2.227, 2.339, -17.965], [-0.004, 2.3, -16.621], [2.171, 4.495, -16.572], [-0.015, 6.673, -16.47], [-2.198, 4.494, -16.439], [-2.112, 2.287, -14.753], [0.033, 4.4, -14.746], [-0.058, 0.185, -14.741], [2.102, 2.339, -14.731], [-0.022, 6.648, -12.968], [2.16, 4.596, -12.844], [-2.186, 4.424, -12.803], [0.001, 2.272, -12.747], [-2.162, 6.516, -11.044], [2.183, 4.568, -10.056], [-2.189, 4.054, -10.016], [-0.021, 4.381, -8.507], [-4.355, 4.395, -8.505], [0.017, 2.2, -6.952], [-0.016, 6.569, -6.962], [-2.185, 2.185, -5.408], [2.185, 2.185, -5.408], [-2.185, 4.37, -3.863], [2.185, 4.37, -3.863], [0.0, 0.0, -2.318], [0.0, 4.37, -2.318], [0.0, 2.185, -0.772], [0.0, 6.555, -0.772], [2.185, 6.555, 0.772], [2.185, 2.185, 0.772], [-2.185, 4.37, 2.318], [2.185, 4.37, 2.318], [0.0, 0.0, 3.863], [0.0, 4.37, 3.863], [0.0, 2.185, 5.408], [0.0, 6.555, 5.408], [-2.186, 2.184, 6.946], [2.185, 2.184, 6.946], [2.185, 4.369, 8.496], [-2.185, 4.369, 8.496], [-0.0, 0.002, 10.002], [-0.001, 4.368, 10.002], [0.012, 6.553, 11.566], [0.012, 2.183, 11.577], [0.01, 4.373, 13.447], [-4.36, 4.363, 13.447], [-2.18, 2.182, 13.475], [-2.172, 6.552, 13.476], [2.195, 4.365, 15.222], [-2.175, 4.365, 15.221], [0.008, 2.185, 15.267], [0.008, 6.555, 15.276], [-2.177, 6.55, 16.695], [-2.173, 2.181, 16.695], [-4.36, 4.374, 16.698], [0.01, 4.37, 16.699], [0.01, 2.188, 17.967], [-2.176, 4.368, 17.956], [2.194, 4.368, 17.955], [0.01, 6.558, 17.966], [-2.177, 2.186, 19.36], [-4.362, 4.372, 19.36], [0.009, 4.372, 19.36], [-2.177, 6.556, 19.361], [0.01, 2.187, 20.764], [-2.174, 4.372, 20.764], [2.196, 4.372, 20.764], [0.01, 6.557, 20.764], [-2.175, 2.189, 22.022], [-4.359, 4.373, 22.02], [0.011, 4.373, 22.022], [-2.175, 6.559, 22.02], [0.008, 2.188, 23.43], [-2.176, 4.375, 23.43], [2.195, 4.376, 23.429], [0.008, 6.558, 23.43], [-2.177, 2.193, 24.832], [-4.356, 4.37, 24.81], [0.012, 4.371, 24.816], [-2.177, 6.564, 24.816]]}, "structure_relaxed_in_r2scan": {"lattice_angstrom": [[4.37, 4.37, 0.0], [-4.37, 4.37, 0.0], [0.02, 2.047, 44.008]], "species": ["Cu", "Cu", "Cu", "Cu", "Ti", "Ti", "Ti", "Ti", "Ti", "Ti", "Ti", "Ti", "Sb", "Al", "Ti", "Sb", "Al", "Sb", "Sb", "Al", "Al", "Sb", "Sb", "Al", "Al", "Sb", "Sb", "Al", "Al", "Sb", "Sb", "Al", "Al", "Sb", "Sb", "Al", "Al", "Sb", "Sb", "Al", "Al", "Sb", "Sb", "Al", "Al", "Sb", "Sb", "Ti", "Ti", "Ti", "Ti", "Ti", "Ti", "Ti", "Ti", "Cu", "Cu", "Cu", "Cu", "Cu", "Cu", "Cu", "Cu", "Ti", "Ti", "Ti", "Ti", "Cu", "Cu", "Cu", "Cu", "Cu", "Cu", "Cu", "Cu", "Ti", "Ti", "Ti", "Ti", "Cu", "Cu", "Cu", "Cu"], "cartesian_positions_angstrom": [[2.203, 2.297, -17.958], [0.008, 0.116, -17.96], [-0.038, 4.544, -17.957], [-2.22, 2.349, -17.957], [-0.001, 2.329, -16.616], [2.172, 4.508, -16.572], [-0.017, 6.704, -16.471], [-2.198, 4.507, -16.466], [-2.082, 2.301, -14.756], [0.048, 4.443, -14.771], [-0.08, 0.242, -14.755], [2.053, 2.339, -14.752], [-0.024, 6.682, -12.91], [2.155, 4.614, -12.773], [-2.178, 4.45, -12.822], [-0.008, 2.328, -12.658], [-2.149, 6.431, -10.97], [2.193, 4.504, -10.025], [-2.192, 3.943, -10.015], [-0.039, 4.373, -8.506], [-4.327, 4.394, -8.495], [0.015, 2.202, -6.94], [-0.016, 6.567, -6.955], [-2.185, 2.185, -5.408], [2.185, 2.185, -5.408], [-2.185, 4.37, -3.863], [2.185, 4.37, -3.863], [0.0, 0.0, -2.318], [0.0, 4.37, -2.318], [0.0, 2.185, -0.772], [0.0, 6.555, -0.772], [2.185, 6.555, 0.772], [2.185, 2.185, 0.772], [-2.185, 4.37, 2.318], [2.185, 4.37, 2.318], [0.0, 0.0, 3.863], [0.0, 4.37, 3.863], [0.0, 2.185, 5.408], [0.0, 6.555, 5.408], [-2.185, 2.186, 6.946], [2.186, 2.186, 6.946], [2.187, 4.371, 8.487], [-2.184, 4.371, 8.487], [0.002, 0.003, 10.006], [0.002, 4.369, 10.006], [0.008, 6.556, 11.573], [0.008, 2.186, 11.585], [0.007, 4.376, 13.499], [-4.363, 4.367, 13.5], [-2.182, 2.187, 13.496], [-2.173, 6.557, 13.496], [2.193, 4.372, 15.24], [-2.177, 4.372, 15.24], [0.008, 2.187, 15.26], [0.008, 6.557, 15.267], [-2.179, 6.557, 16.693], [-2.176, 2.187, 16.693], [-4.362, 4.374, 16.695], [0.008, 4.371, 16.695], [0.007, 2.188, 17.964], [-2.177, 4.372, 17.961], [2.194, 4.372, 17.961], [0.007, 6.558, 17.964], [-2.178, 2.187, 19.336], [-4.361, 4.373, 19.333], [0.009, 4.373, 19.333], [-2.177, 6.558, 19.335], [0.006, 2.188, 20.75], [-2.175, 4.372, 20.752], [2.194, 4.373, 20.753], [0.007, 6.558, 20.751], [-2.178, 2.188, 21.987], [-4.36, 4.373, 21.986], [0.01, 4.373, 21.986], [-2.178, 6.558, 21.986], [0.009, 2.187, 23.399], [-2.176, 4.373, 23.404], [2.195, 4.373, 23.404], [0.006, 6.559, 23.4], [-2.18, 2.188, 24.792], [-4.358, 4.375, 24.787], [0.01, 4.376, 24.775], [-2.18, 6.555, 24.787]]}}], "notes_on_the_results": {"notes": ["in cell 1 the two interfaces together are rich in the semiconductor's anions, as the search could choose among a face's endings and add atoms; a real contact with fewer to draw on could have another barrier", "the chemical potentials given are in the middle of the range that the two crystals allow; the search could add or remove atoms at those, as if from a reservoir, and the interface energy includes what that gained; had the two crystals been their only source, with pure elements left over, the same cells would give about 0.9 J/m², or less if those elements reacted in turn"]}, "run_times": ["structure search with the learned potential PET-MAD (83 atoms): 597 s on 16 vCPUs (AMD EPYC).", "r²SCAN relaxation in our DFT code (83 atoms): 75 s on 16 vCPUs (AMD EPYC).", "r²SCAN single point in our DFT code (83 atoms): 407 s on 16 vCPUs (Intel Xeon)."]}